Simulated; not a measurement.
{"formula": "SrIrF6", "space_group": "R-3", "property": "magnetic ground state among collinear orders", "method": {"name": "r²SCAN", "program": "The DFT code, and the DFT code for spin–orbit coupling, in r²SCAN's locally collinear form", "known_error": "On insulators without a U in our tests, it told rightly whether a magnet has a net moment or is an antiferromagnet in 124 of 135, missed measured ordered moments by 0.4 μB on average, and gave an order to 9 of 22 that really have none. Its competing phases and elements may have used any of our builds. Put on one zero, their energies agreed within 0.13 meV per atom in nine of ten, but about one magnetic run in fifty ended in another state."}, "notes": ["The moments are spins alone, and a site's is that within a sphere whose radius is about 0.4 of its atom's shortest bond. That holds only a third to three quarters of a 4d or 5d ion's spin.", "The values with spin–orbit coupling rest on a further run, with no atom moved and the spins started along c. All the others leave it out.", "The magnetic orders were compared without spin–orbit coupling, which is strong on Ir, and can change which is lowest."], "caution": "Some of these results are doubtful; see the notes after them.", "values": {"magnetic_order": "ferromagnetic", "kind_of_order_is_decided_in_this_method": false, "net_moment_μB_per_formula_unit": 1.0, "magnetisation_T": 0.091, "site_moments_μB": {"Ir": 0.52, "F": 0.04}, "with_spin_orbit": {"sizes_of_spin_moments_μB": {"Ir": 0.09}, "net_spin_moment_μB_per_formula_unit": 0.18}, "without_it_on_the_same_k_points": {"sizes_of_spin_moments_μB": {"Ir": 0.53}, "net_spin_moment_μB_per_formula_unit": 1.0}, "list_of_orders": [{"order": "parallel spins", "energy_meV_per_magnetic_atom": 0}, {"order": "spins opposed in 2/3 of the Ir–Ir pairs at 5.37 Å and 1/3 at 5.99 Å", "energy_meV_per_magnetic_atom": 0.1}, {"order": "spins opposed in 2/3 of the Ir–Ir pairs at 5.37 Å and 2/3 at 5.99 Å", "energy_meV_per_magnetic_atom": 0.2}, {"order": "spins opposed in none of the Ir–Ir pairs at 5.37 Å and all at 5.99 Å", "energy_meV_per_magnetic_atom": 0.3}]}, "structure": {"cell": {"a": 5.367, "c": 15.368}, "sites": [["Sr", "3a", 0, 0, 0], ["Ir", "3b", 0, 0, 0.5], ["F", "18f", -0.0328, 0.3531, 0.9084]], "relaxed_in": "r²SCAN", "starting_structure": "a calculated one from the Open Quantum Materials Database"}, "ground_state": {"method": "r²SCAN", "program": "The DFT code, and the DFT code for spin–orbit coupling, in r²SCAN's locally collinear form", "energy_above_hull_meV_per_atom": 34}, "notes_on_the_results": {"notes": ["By their coarse meshes of k-points, the list's energies can be several meV off.", "The lowest orders that were compared lie within 1 meV per magnetic atom of each other, so in this method the crystal would order only below about 10 K, if at all, unless other pairs of spins couple more strongly.", "The crystal lies 34 meV per atom above another structure of this formula, one built by analogy with a form of BaIrF₆, in space group P-1.", "The magnetic order is undecided, since the lowest states are too close to rank with confidence. One of them has opposed spins and no net moment, and the values are for another.", "This is the lowest state found from five collinear starts. The list's distances and energies, per Ir, are from rougher runs with fewer k-points, on the structure relaxed from parallel spins. With the full k-points, and relaxed only where that promised a gain, the best other state lies 0.1 meV per Ir higher. The gap depends on the order: in r²SCAN and on the same k-points, another state, with opposed spins and no net moment, has a gap that is 0.09 eV wider. The list leaves out the state without moments, which lies at +321.", "Without a U, the gap in r²SCAN of a compound with moments on an open d shell can be several times too narrow.", "The two runs' gaps are 0.75 eV with the coupling and 0.51 eV without it, and the gap that is given adds that change to the ground state's own.", "With spin–orbit coupling, Ir's spin density can point many ways within each atom, and r²SCAN has no unique form for that. The run with it takes the locally collinear form, which follows the spin's direction at each point. The gap and Ir's spin can depend strongly on that choice, and on the code. The projected form, which is the DFT code's default and takes only the spin along one axis, tends to give narrower gaps, and the multicollinear form wider ones. None is known to be the most accurate.", "The integral of the spin density's size, whatever its direction, is 1.08 μB per formula unit with the coupling and 1.08 without it."]}}